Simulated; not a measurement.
{"conductor": "RuAl (CsCl type)", "boundary": "Σ3 (112)[1-10] symmetric tilt boundary", "disorientation_deg": 60.0, "guest": "C as an interstitial", "series": ["The resistance that guests add to the Σ3 (112)[1-10] symmetric tilt boundary of RuAl (CsCl type)", "The resistance that C adds to conductors' grain boundaries"], "method": "Landauer transmission at zero bias between two semi-infinite perfect crystals, from plane-wave PAW DFT in our DFT code, in r²SCAN, PBEsol and LAK (the meta-GGA of Lebeda, Aschebrock and Kümmel), all on one structure. The junction's potential comes from a slab of 79 atoms, with about 15 Å or more of each crystal, k-points that span 38 Å or more, a Gaussian smearing of 0.1 eV and no search for lower electronic states. The program then solved that slab again with Fermi–Dirac occupations at 300 K, on k-points that it chose for an error of 1% in the resistance (288 inequivalent ones in r²SCAN, where the table of runs counts the first run's). Each crystal's potential comes from a bulk run of its own. The plane waves fade out smoothly around 450 eV in r²SCAN, 390 eV in PBEsol and 570 eV in LAK. The conductance per area, G, is averaged over the electrons' energies at 300 K, with the atoms at rest, and is summed over 402 inequivalent k-points in r²SCAN, which the program refined. With G₁ and G₂ the perfect crystals' ballistic conductances, the specific resistance is 1/G − (1/G₁ + 1/G₂)/2, a formula that takes the arriving electrons' directions to be randomised. 1 fΩ m² is 10⁻¹⁵ Ω m². Those sizes and methods are of the cell with 4.59 guests per nm². The clean boundary has the same cutoffs, in its own repeat.", "structure_found_by": "The clean boundary is flat, ordered and at 0 K. 1,492 trials on interatomic potentials, ranked by the learned potential PET-MAD, proposed its forms, at the crystal's own composition. r²SCAN relaxed the best in a periodic bicrystal, whose boundaries are about 14 Å apart, and this is the lowest that ended soundly, or the simplest that ties with it. It was then set between two perfect crystals at r²SCAN's lattice, which were held at the offset of that bicrystal's grains, and r²SCAN relaxed the 18 Å between them again, in a slab with about 7 Å or more of each. At 1.15 guests per nm², a learned potential proposed the guest's sites, r²SCAN relaxed 6 of them, and the lowest sound one was taken. Each denser cell starts from that site in a smaller repeat, with no new search, so it needn't be the lowest form at its coverage, and whether it would form wasn't calculated. Every cell was relaxed as a bicrystal with guests at one of its two boundaries, whose grains could part and slide, and then between perfect crystals as the clean one was. The guests are an ordered array, and not a random one. The dilute guest had no moment over 0.1 μB, so no cell has spin.", "tests": "On 15 ordered grain boundaries in 11 conductors, 25 Å of each crystal in the slab changed the resistance by at most 0.5%. Relaxing a region about 10 Å thicker around each of those boundaries changed its resistance by at most 2%. As a second code, SIESTA with TBtrans repeated 200 of our smaller ordered boundaries in PBEsol, on the same structures and by the same formula. Of those, 95 had a guest, and 183 were drawn at random. It gave no result on 2 more. Our DFT code's whole resistance differed from SIESTA's by a median 1.3%, and by at most 20%. In seven null tests, in which the guest was the host's own atom in a shaken supercell, the resistance came within 1.5% of the clean boundary's, and our margin for a real change is twice that. Without the refined run, what the guests add in the main method moved by a median 0.2% of the clean boundary's resistance, and by at most 3%, in 51 cells of 19 cases. A null test at copper's coherent twin was then 3.6% off, so without that run the margin is 7% at a boundary that reflects under a tenth.", "lab_check": "We found no usable measurement of what a known amount of an impurity adds to a boundary's resistance. On elemental metals' clean boundaries this method missed its lab check, as in earlier studies, since real polycrystals resisted up to several times as much.", "the_dilute_site": {"about": "In r²SCAN, PBEsol and RPBE, on r²SCAN's structures, scaled to each method's lattice, at a fixed length and at 0 K. A negative energy favours the boundary over the guest's lowest such site in the bulk. In 20 tests, twice the area moved such an energy by about 0.04 eV on average (3 to 6% of the mean size), and by 0.2 eV at most. The lab check above isn't of these energies.", "sort": "an added atom", "distance_from_the_boundary's_plane_A": 0.0, "segregation_energy_eV": {"r²SCAN": -1.39, "PBEsol": -1.39, "RPBE": -1.31}}, "by_coverage": [{"guests_per_nm2": 1.15, "guests'_spacing_along_their_rows_and_between_those_A": [9.9, 8.8], "results": {"r²SCAN": {"specific_resistance_fOhm_m2": 0.72, "conductance_per_fOhm_m2": 0.6881, "perfect_crystal's_ballistic_conductance_per_fOhm_m2": 1.36, "percent_of_channels_reflected": 49.5, "program's_estimate_of_the_k_sum's_error_in_the_conductance_percent": 0.8}, "PBEsol": {"specific_resistance_fOhm_m2": 0.687, "conductance_per_fOhm_m2": 0.7042, "perfect_crystal's_ballistic_conductance_per_fOhm_m2": 1.36, "percent_of_channels_reflected": 48.4, "program's_estimate_of_the_k_sum's_error_in_the_conductance_percent": 0.8}, "LAK": {"specific_resistance_fOhm_m2": 0.759, "conductance_per_fOhm_m2": 0.6699, "perfect_crystal's_ballistic_conductance_per_fOhm_m2": 1.36, "percent_of_channels_reflected": 50.8, "program's_estimate_of_the_k_sum's_error_in_the_conductance_percent": 0.7}}, "clean_boundary's_specific_resistance_fOhm_m2": {"r²SCAN": 0.655, "PBEsol": 0.622, "LAK": 0.698}, "added_resistance_fOhm_m2": {"r²SCAN": 0.065, "PBEsol": 0.066, "LAK": 0.061}, "added_as_percent_of_the_clean": {"r²SCAN": 10, "PBEsol": 11, "LAK": 9}, "agreement": "All 3 methods with a value have it raise the resistance, by 9% to 11%.", "in_r²SCAN": {"guest's_neighbours_within_1.25_times_its_shortest_bonds_A": {"Ru": [1.95, 1.95, 2.04, 2.04], "Al": [2.02, 2.02]}, "widening_over_the_clean_boundary_A": 0.07, "grains'_slide_from_the_start_A": 0.0, "largest_change_in_a_distance_under_3.5_A_from_the_start_A": 0.01, "guest's_Bader_charge_e": -1.52}}, {"guests_per_nm2": 2.29, "guests'_spacing_along_their_rows_and_between_those_A": [6.7, 6.5], "results": {"r²SCAN": {"specific_resistance_fOhm_m2": 0.844, "conductance_per_fOhm_m2": 0.6347, "perfect_crystal's_ballistic_conductance_per_fOhm_m2": 1.37, "percent_of_channels_reflected": 53.6, "program's_estimate_of_the_k_sum's_error_in_the_conductance_percent": 0.6}, "PBEsol": {"specific_resistance_fOhm_m2": 0.819, "conductance_per_fOhm_m2": 0.6446, "perfect_crystal's_ballistic_conductance_per_fOhm_m2": 1.37, "percent_of_channels_reflected": 52.8, "program's_estimate_of_the_k_sum's_error_in_the_conductance_percent": 0.6}, "LAK": {"specific_resistance_fOhm_m2": 0.877, "conductance_per_fOhm_m2": 0.6215, "perfect_crystal's_ballistic_conductance_per_fOhm_m2": 1.37, "percent_of_channels_reflected": 54.5, "program's_estimate_of_the_k_sum's_error_in_the_conductance_percent": 0.6}}, "clean_boundary's_specific_resistance_fOhm_m2": {"r²SCAN": 0.655, "PBEsol": 0.622, "LAK": 0.698}, "added_resistance_fOhm_m2": {"r²SCAN": 0.189, "PBEsol": 0.197, "LAK": 0.179}, "added_as_percent_of_the_clean": {"r²SCAN": 29, "PBEsol": 32, "LAK": 26}, "agreement": "All 3 methods with a value have it raise the resistance, by 26% to 32%.", "in_r²SCAN": {"guest's_neighbours_within_1.25_times_its_shortest_bonds_A": {"Ru": [1.95, 1.95, 2.04, 2.04], "Al": [2.03, 2.03]}, "widening_over_the_clean_boundary_A": 0.14, "grains'_slide_from_the_start_A": 0.0, "largest_change_in_a_distance_under_3.5_A_from_the_start_A": 0.1, "guest's_Bader_charge_e": -1.51}}, {"guests_per_nm2": 4.59, "guests'_spacing_along_their_rows_and_between_those_A": [4.2, 5.2], "results": {"r²SCAN": {"specific_resistance_fOhm_m2": 1.94, "conductance_per_fOhm_m2": 0.3742, "perfect_crystal's_ballistic_conductance_per_fOhm_m2": 1.37, "percent_of_channels_reflected": 72.6, "program's_estimate_of_the_k_sum's_error_in_the_conductance_percent": 0.8}, "PBEsol": {"specific_resistance_fOhm_m2": 1.84, "conductance_per_fOhm_m2": 0.3883, "perfect_crystal's_ballistic_conductance_per_fOhm_m2": 1.37, "percent_of_channels_reflected": 71.6, "program's_estimate_of_the_k_sum's_error_in_the_conductance_percent": 0.7}, "LAK": {"specific_resistance_fOhm_m2": 2.04, "conductance_per_fOhm_m2": 0.3601, "perfect_crystal's_ballistic_conductance_per_fOhm_m2": 1.36, "percent_of_channels_reflected": 73.6, "program's_estimate_of_the_k_sum's_error_in_the_conductance_percent": 0.8}}, "clean_boundary's_specific_resistance_fOhm_m2": {"r²SCAN": 0.655, "PBEsol": 0.622, "LAK": 0.698}, "added_resistance_fOhm_m2": {"r²SCAN": 1.29, "PBEsol": 1.22, "LAK": 1.35}, "added_as_percent_of_the_clean": {"r²SCAN": 196, "PBEsol": 197, "LAK": 193}, "agreement": "All 3 methods with a value have it raise the resistance, by 193% to 197%.", "in_r²SCAN": {"guest's_neighbours_within_1.25_times_its_shortest_bonds_A": {"Ru": [1.94, 1.94, 2.12, 2.12], "Al": [2.03, 2.03]}, "widening_over_the_clean_boundary_A": 0.3, "grains'_slide_from_the_start_A": 0.01, "largest_change_in_a_distance_under_3.5_A_from_the_start_A": 0.18, "guest's_Bader_charge_e": -1.59}}], "the_boundary": {"about": "In r²SCAN, for the clean boundary in the periodic bicrystal. A bond joins unlike atoms within 3.23 Å. An atom is disturbed if its neighbours lie, as a root mean square, over a tenth of the shortest bond from their places in either grain.", "lattice_constants_A": [2.983, 2.983, 2.983], "energy_J_m2": 0.633, "excess_volume_A3_per_A2": 0.14, "repeat's_area_A2": 21.8, "the_boundary's_plane_is": "a mirror", "disturbed_atoms_per_nm2": 27.5, "net_bonds_missing_per_nm2": 9.2, "shortest_distances_A": {"bicrystal": {"Al–Al": 2.72, "Al–Ru": 2.53, "Ru–Ru": 2.51}, "bulk": {"Al–Al": 2.98, "Al–Ru": 2.58, "Ru–Ru": 2.98}}}, "structure_at_4.59_guests_per_nm2": {"guest's_place_among_the_atoms_between_counted_from_0": 16, "repeat_in_the_plane_A": [[4.2186, 0.0, 0.0], [0.0, 5.1668, 0.0]], "lower_crystal": {"fills_the_heights_below_A": 4.33, "vectors_A": [[4.2186, 0.0, 0.0], [0.0, 5.1668, 0.0], [-2.1093, 1.7223, 1.2178]], "atoms_A": [["Ru", 3.164, 1.722, 6.157], ["Al", 3.164, 2.583, 8.593]]}, "atoms_between_A": [["Al", 1.055, 2.575, 4.933], ["Ru", 1.055, -0.004, 4.936], ["Al", 3.164, 4.307, 6.158], ["Ru", 3.164, 1.723, 6.165], ["Al", 1.055, 0.841, 7.37], ["Ru", 1.055, 3.42, 7.364], ["Ru", 3.164, -0.005, 8.588], ["Al", 3.164, 2.593, 8.629], ["Al", 1.055, 4.304, 9.769], ["Ru", 1.055, 1.72, 9.802], ["Al", 3.164, 0.906, 10.982], ["Ru", 3.164, 3.5, 11.126], ["Al", 1.055, 2.674, 12.109], ["Ru", 1.055, 0.035, 12.282], ["Al", 3.164, 4.159, 13.679], ["Ru", 3.164, 1.569, 13.679], ["C", 1.055, 1.384, 13.679], ["Ru", 1.055, 0.036, 15.076], ["Al", 1.055, 2.674, 15.249], ["Ru", 3.164, 3.5, 16.233], ["Al", 3.164, 0.907, 16.376], ["Ru", 1.055, 1.72, 17.556], ["Al", 1.055, 4.304, 17.589], ["Al", 3.164, 2.593, 18.729], ["Ru", 3.164, -0.005, 18.77], ["Ru", 1.055, 3.42, 19.994], ["Al", 1.055, 0.841, 19.988], ["Al", 3.164, 4.307, 21.2], ["Ru", 3.164, 1.723, 21.193], ["Al", 1.055, 2.576, 22.425], ["Ru", 1.055, -0.003, 22.422]], "upper_crystal": {"fills_the_heights_above_A": 23.028, "vectors_A": [[-4.2186, 0.0, 0.0], [0.0, -5.1668, 0.0], [2.1093, -1.7223, 1.2178]], "atoms_A": [["Ru", 3.164, 1.722, 21.201], ["Al", 3.164, 0.861, 23.637]]}}, "run_times": ["r²SCAN relaxation between two leads, in our DFT code, 4 runs (54 to 217 atoms): 10 to 14 s each on one H200.", "r²SCAN relaxation of a bicrystal and its third vector, in our DFT code, 4 runs (88 to 177 atoms): 8 to 14 s each on one H200.", "r²SCAN transmission in our DFT code, 4 runs (78 to 313 atoms): 88 to 3,026 s each on one H200.", "PBEsol transmission in our DFT code, 4 runs (78 to 313 atoms): 63 to 1,744 s each on one H200.", "LAK transmission in our DFT code, 4 runs (78 to 313 atoms): 96 to 5,123 s each on one H200.", "r²SCAN relaxation of a bicrystal and its third vector, in our DFT code, 2 runs (44 to 45 atoms): 29 to 52 s each on 16 vCPUs (AMD EPYC)."]}